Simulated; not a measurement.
{"formula": "LaCo5P3", "space_group": "Cmcm", "property": "pair of antisites", "of": {"defect": "Co and La on each other's sites", "charge": 0}, "method": {"name": "r²SCAN supercell, relaxed in a fixed cell", "program": "dft", "known_error": "It wasn't checked against measurement; in our tests larger cells changed it by up to 0.52 eV, and may change it by more where the two atoms aren't neighbours or leave their sites."}, "notes": ["An element's sites are numbered in the order in which the structure lists them.", "The remaining notes are on the crystal's structure and ground state.", "r²SCAN can give a metal moments that are too large, or that the real one lacks, and can choose the wrong order."], "caution": "The crystal's structure or ground state is in some doubt; see the notes after the results.", "structure": {"cell": {"a": 3.623, "b": 11.489, "c": 11.32}, "sites": [["La", "4c", 0, 0.1638, 0.25], ["Co", "4a", 0, 0, 0], ["Co", "8f", 0, 0.1968, 0.5671], ["Co", "8f", 0, 0.45, 0.1479], ["P", "4c", 0, 0.8826, 0.25], ["P", "8f", 0, 0.3817, 0.535]], "relaxed_in": "r²SCAN", "starting_structure": "a calculated one from the Materials Project"}, "values": {"energy_to_exchange_two_nearby_atoms_eV": null}, "ground_state": {"method": "r²SCAN", "program": "dft", "energy_above_hull_meV_per_atom": 0, "magnetic_order": "ferromagnetic"}, "notes_on_the_results": {"notes": ["Its energy isn't settled. It changes the moments of atoms over 5.0 Å away by up to 1.0 μB, so the supercell has left the crystal's magnetic state. A pair that lies 1.55 eV above the cheapest fails a check. It changes the moments of atoms over 5.0 Å away by up to 1.1 μB, so the supercell has left the crystal's magnetic state. In a supercell of 90 atoms that repeats every 10.7 Å, the calculation gave 6.99 eV for the exchange of Co1–La (4.97 Å). The swap is set against the supercell relaxed without it, which lies 0.06 eV under the undistorted crystal. The cell's net moment changed by −10.85 μB. A lone swap's energy in this crystal may be very different, so nothing here counts as a value. A learned potential (PET-OMat) gave DFT its first guess. Co1–La (3.40 Å), Co2–La (3.18 Å) and Co3–La (3.26 Å) don't count, since on relaxing one of the two atoms goes back to its own site. But the exchange of Co1–La (3.40 Å) then leaves another defect, with an atom of Co 2.1 Å from the nearest Co site. That takes only about 3.9 eV, on the relaxation's k-points and with no further check, so the crystal may disorder more easily than its swap suggests.", "The remaining notes are on the crystal's structure and ground state.", "Learned potentials relaxed some other structures of this formula and put them higher, and DFT didn't calculate them, so one may still be lower."]}, "run_times": {"this_property": ["The learned potential PET-OMat, relaxations of a supercell with an antisite pair, 2 runs (90 atoms): 59 s (5 defect positions) and 1.9 min (2 defect positions) on 16 vCPUs (AMD EPYC).", "r²SCAN relaxation in a fixed cell, 11 runs (90 atoms, 16 k-points, spin-polarised): from 3.5 min (6 steps) to 55 min (19 steps) on 16 vCPUs, summing to 3.7 h.", "r²SCAN single point, 14 runs (spin-polarised): from 97 s (18 atoms, 640 k-points) to 24 min (90 atoms, 128 k-points) on 16 vCPUs (Intel Xeon), summing to 1.8 h.", "r²SCAN single point (18 atoms, 80 k-points, spin-polarised): 44 s on 4 vCPUs (Intel Xeon).", "r²SCAN single point, 3 runs (90 atoms, 128 k-points, spin-polarised): 20 to 21 min each on 32 vCPUs (Intel Xeon), summing to 60 min.", "Together these used 121 vCPU-hours.", "Its runs, timed or not, include those on the perfect crystal."]}}